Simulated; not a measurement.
{"formula": "Nd(HF)(BF4)2F", "space_group": "P2_1/m", "property": "band gap under pressure", "method": {"name": "r²SCAN, from cells of slightly less and more volume with the shape and atoms relaxed, at 0 K", "program": "our DFT code", "known_error": "In our tests of r²SCAN on nine mostly stiff crystals without moments, the gap's dE/d ln V was on average 1.0 eV from the measured one and its dE/dP 7 meV per GPa, though a soft crystal's error per GPa can be many times that; none of those tests used our PAW files with 4f in the core."}, "notes": ["With 4f held in the core, the band edges are those of the other electrons, and the real crystal may have a 4f level between them.", "The remaining notes are on the crystal's structure and ground state.", "Nd is calculated as trivalent, with its 4f electrons held in the core, so their moment and levels are left out. Its PAW file is pslibrary's, regenerated with an added f projector that was set by agreement with VASP.", "The gap in r²SCAN is usually too narrow, but the 4f levels that are left out, above all Pr's and Tb's, can really lie inside a wide gap, and make the real one narrower still."], "structure": {"cell": {"a": 7.143, "b": 5.878, "c": 8.719, "beta": 112.97}, "sites": [["Nd", "2e", 0.2345, 0.25, 0.1574], ["B", "2e", 0.4219, 0.25, 0.8108], ["B", "2e", 0.739, 0.25, 0.5495], ["H", "2e", 0.9447, 0.25, 0.3616], ["F", "2a", 0, 0, 0], ["F", "2e", 0.2796, 0.25, 0.8868], ["F", "2e", 0.3298, 0.25, 0.6421], ["F", "2e", 0.5735, 0.25, 0.396], ["F", "2e", 0.9506, 0.25, 0.2532], ["F", "2e", 0.9196, 0.25, 0.524], ["F", "4f", 0.2683, 0.556, 0.3593], ["F", "4f", 0.4516, 0.5557, 0.1317]], "relaxed_in": "r²SCAN", "starting_structure": "a calculated one from the Materials Project"}, "values": {"gap_slope_with_pressure_meV_per_GPa": 108, "gap_slope_with_log_volume_eV": -4.74, "least_direct_gap_slope_with_log_volume_eV": -4.74, "hydrostatic_bulk_modulus_GPa": 43.9}, "ground_state": {"method": "r²SCAN", "program": "our DFT code", "energy_above_hull_meV_per_atom": 0, "band_gap_eV": 8.6, "magnetic_order_without_4f_moments": "none"}, "notes_on_the_results": {"notes": ["With 2% less and more volume (steps of 0.02 in ln V), and the shape and atoms relaxed, the pressure changes by +0.92 and −0.84 GPa, which is a bulk modulus of 43.9 GPa. Each 1% of volume changes a by 0.48%, b by 0.20% and c by 0.33%, and the angles too.", "The r²SCAN gap changes by +94 meV when squeezed and by −95 meV when stretched, so dE/d ln V is −4.74 eV and dE/dP is 107.9 meV per GPa.", "The gap stays direct, so the least direct gap has nearly the same slope."]}, "run_times": {"this_property": ["Our DFT code, r²SCAN relaxation in a fixed cell, 7 runs (28 atoms, 144 k-points): from 24 s (2 steps) to 50 s (6 steps) on 16 vCPUs (AMD EPYC), summing to 4.4 min.", "Our DFT code, r²SCAN single point with band energies, 3 runs (28 atoms): from 8 s (30 k-points, bands at 28 k-points) to 10 s (30 k-points, bands at 51 k-points) on 16 vCPUs (AMD EPYC), summing to 28 s.", "Together these used 77 vCPU-minutes."]}}